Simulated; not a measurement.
{"formula": "NaNb2O4(AsO4)", "space_group": "P2_1/c", "property": "refractive index and optical absorption", "method": {"name": "r²SCAN by independent particles, moved to HSE06's gap, without excitons, local fields, phonons or spin–orbit coupling", "program": "dft", "known_error": "In our tests on 54 crystals with direct gaps over 1.2 eV, it missed the refractive index measured below the gap by 3% on average, while Abbe numbers were about a quarter too high, and absorption near the edge was often only half the measured."}, "notes": ["The onsets share the error of HSE06's gap. In our tests on 35 oxides of early transition metals to which it gave over 4 eV, HSE06's gap was always wider than the measured one, mostly an edge of absorption, by 1.0 eV on average.", "Coordinates of k are in the reciprocal axes of the conventional cell.", "The remaining notes are on the crystal's structure and ground state.", "In a wide-gap oxide of Ti, V, Nb, Ta, Mo or W, the gap in r²SCAN is typically 0 to 15% below the measured edge of absorption, by our tests."], "structure": {"cell": {"a": 4.904, "b": 8.568, "c": 15.104, "beta": 100.26}, "sites": [["Na", "4e", 0.0379, 0.0213, 0.1185], ["Nb", "4e", 0.0434, 0.0725, 0.6397], ["Nb", "4e", 0.4457, 0.2085, 0.4812], ["As", "4e", 0.3913, 0.7382, 0.2338], ["O", "4e", 0.1538, 0.1088, 0.3904], ["O", "4e", 0.1762, 0.6218, 0.7578], ["O", "4e", 0.199, 0.716, 0.9326], ["O", "4e", 0.2728, 0.5565, 0.2462], ["O", "4e", 0.2716, 0.123, 0.0033], ["O", "4e", 0.2939, 0.2434, 0.2014], ["O", "4e", 0.3116, 0.0478, 0.562], ["O", "4e", 0.395, 0.7172, 0.6243]], "relaxed_in": "r²SCAN", "starting_structure": "a calculated one from the Materials Project"}, "values": {"refractive_index_at_long_wavelengths": 1.98, "electronic_permittivity": 3.93, "refractive_index_at_589_nm": 2.03, "refractive_index_at_589_nm_by_polarisation": {"at 6° from c": 1.99, "along b": 2.05, "nearly perpendicular to the bc plane": 2.06}, "birefringence_at_long_wavelengths": 0.06, "birefringence_at_589_nm": 0.068, "abbe_number": 28, "onset_of_direct_absorption_at_1_per_μm_eV": 4.49, "onset_above_band_gap_eV": 0.04, "onset_of_direct_absorption_at_10_per_μm_eV": 4.97, "direct_absorption_at_589_nm_per_μm": 0, "efficiency_of_an_ideal_solar_cell_0.5_μm_thick_by_direct_absorption_percent": 0.0}, "ground_state": {"method": "r²SCAN", "program": "dft", "energy_above_hull_meV_per_atom": 0, "magnetic_order": "none"}, "notes_on_the_results": {"notes": ["Every transition is moved up by 1.07 eV, which makes the least direct gap 4.47 eV, as in HSE06. The band gap in HSE06 is 4.45 eV, and without phonons nothing is absorbed between the two.", "The transition across r²SCAN's least direct gap, at a point near k = (0, 0.44, 0), is weak: its Kane energy 2|p|²/m is 0.05 eV, as a mean over polarisations. Several states lie at each end, and the Kane energy is summed over those at one end. The first transition at that point whose mean Kane energy is 1 eV or more lies 0.59 eV higher.", "Some polarisation reaches 1 per μm at 4.47 eV, and at 4.84 eV all of them do, a spread of 0.37 eV. The first polarisation lies at 28° from a and the last along b, 90° apart.", "Up to 11 eV, the mean ε₂, smoothed by 0.1 eV, has peaks of 4.7 at 6.2 eV and 4.6 at 7.0 eV."]}, "run_times": {"this_property": ["HSE06 single point with band energies (48 atoms, 18 k-points, bands at 8 k-points): 65 s on 32 vCPUs (AMD EPYC).", "r²SCAN single point with independent-particle optics (48 atoms, 36 k-points, 18-point k-mesh for the optics, 373 bands, k·p interpolation between the k-points): 56 s on 16 vCPUs (AMD EPYC).", "r²SCAN single point with independent-particle optics (48 atoms, 36 k-points, 1 k-point for the optics, 113 empty bands): 36 s on 16 vCPUs (Intel Xeon).", "Together these used 59 vCPU-minutes."]}}